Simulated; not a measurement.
{"formula": "Y2NiFeO6", "space_group": "P2_1/c", "property": "magnetic moments under pressure", "method": {"name": "r²SCAN+U (U = 2.4 eV on Ni and 2.5 eV on Fe), from cells of slightly less and more volume with the shape and atoms relaxed, at 0 K", "program": "dft", "known_error": "In our tests of r²SCAN on three strongly magnetic metals, the net moment's fall with pressure was within 12% of the measured one in two of them, but three times too small in YFe₂, and in 29 crystals whose d ln m/d ln V was 1 or more, another meta-GGA found no magnetic order in half, and typically differed by a factor of two in the rest."}, "notes": ["The remaining notes are on the crystal's structure and ground state.", "r²SCAN+U can choose the wrong magnetic order, or give one to a crystal that really has none."], "caution": "The crystal's structure or ground state is in some doubt; see the notes after the results.", "structure": {"cell": {"a": 5.231, "b": 5.605, "c": 9.116, "beta": 124.65}, "sites": [["Y", "4e", 0.23, 0.075, 0.7498], ["Ni", "2a", 0, 0, 0], ["Fe", "2d", 0.5, 0, 0.5], ["O", "4e", 0.1447, 0.1886, 0.4472], ["O", "4e", 0.2534, 0.6961, 0.4447], ["O", "4e", 0.3589, 0.0338, 0.252]], "relaxed_in": "r²SCAN+U (U = 2.4 eV on Ni and 2.5 eV on Fe)", "starting_structure": "a calculated one from the Alexandria database"}, "values": {"log_moment_slope_with_log_volume": 0.1, "hydrostatic_bulk_modulus_GPa": 185}, "ground_state": {"method": "r²SCAN+U", "program": "dft", "energy_above_hull_meV_per_atom": 12, "magnetic_order": "ferromagnetic"}, "notes_on_the_results": {"notes": ["With 2% less and more volume (steps of 0.02 in ln V), and the shape and atoms relaxed, in the same magnetic order, the pressure changes by +3.87 and −3.52 GPa, which is a bulk modulus of 185 GPa. Each 1% of volume changes a by 0.34%, b by 0.33% and c by 0.34%, and the angles too.", "The integral of the spin density's size, which is 0.61 μB per atom, changes by −0.19% when squeezed and by +0.22% when stretched, so d ln m/d ln V is 0.10. The net moment doesn't change.", "The remaining notes are on the crystal's structure and ground state.", "The crystal comes out as a metal with its U, which suits insulators: a U favours moments, and an order of charges or orbitals that would open a gap can be missed."]}, "run_times": {"this_property": ["r²SCAN+U relaxation in a fixed cell, 9 runs (20 atoms, 420 k-points, spin-polarised): from 95 s (3 steps) to 3.1 min (4 steps) on 16 vCPUs (Intel Xeon), summing to 21 min."]}}